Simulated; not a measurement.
{"formula": "Sc5TiN6", "space_group": "C2/m", "property": "orbital make-up of the electronic states", "method": {"name": "r²SCAN, with Löwdin's projections of the states", "program": "our DFT code", "known_error": "In our tests on 61 crystals, our DFT code and VASP agreed within 0.05 eV on a centre and 1 point on a share nine times in ten, but another choice of orbitals often changes a share by 10 to 60% of itself, and typically moves a centre by 0.1 eV, or by 0.3 for an early metal's d and 0.7 for a metal's p."}, "notes": ["Our DFT code projects the states on free atoms' orbitals, made orthogonal by Löwdin's method, and our own script averages over energy, so counts and shares are approximate.", "A shell's centre is the mean energy of the middle 80% of its filled states, over all its element's atoms, and its marks are the means around their 10% and 90% points. Its count includes its share of the bonds, so a formally empty shell has one too.", "What a shell has below the lowest energy that is counted, as in the 2s bands of N, O and F, is left out, so its count can be short.", "Energies are from the Fermi level, and states are counted down to −12 eV. A shell may have gaps between its marks, so its centre is a mean and needn't be a level. Weight in a distant band can pull a mark far out, and the centre too.", "Densities of states are of both spins, and are converged to about 5%, except beside narrow peaks and in dips. Those at the Fermi level are averaged over about 0.1 eV, so beside a steep edge they take in its tail.", "The rest of the states lies in shells that aren't named, such as most elements' outer s, or in no orbital, as between the atoms. Most metals' empty p shells aren't projected on, so their neighbours' counts and shares take in part of that weight.", "The d shell of Sc is wide enough to take in part of the neighbours' states, so its weight in the filled states and at the Fermi level can be too high."], "values": {"filled_shells": {"Sc 3d": {"electrons_per_atom": 1.5, "centre_eV": -3.9, "lower_mark_eV": -5.5, "upper_mark_eV": -1.8}, "Ti 3d": {"electrons_per_atom": 2.3, "centre_eV": -4.05, "lower_mark_eV": -5.5, "upper_mark_eV": -1.3}, "N 2p": {"electrons_per_atom": 4.2, "centre_eV": -4.01, "lower_mark_eV": -5.5, "upper_mark_eV": -2.7}}, "states_at_the_fermi_level_per_eV_per_atom": 0.14, "mean_states_per_eV_per_atom_in_ranges_from_the_fermi_level": {"−1.5 to 0 eV": 0.057, "−0.3 to 0 eV": 0.12, "0 to 0.3 eV": 0.17, "0 to 1.5 eV": 0.29}, "shares_at_the_fermi_level_percent": {"Sc 3d": 53, "Ti 3d": 30, "N 2p": 16, "the rest": 2}, "states_at_the_fermi_level_per_eV_per_atom_of_its_element": {"Sc 3d": 0.18, "Ti 3d": 0.51, "N 2p": 0.045}}, "structure": {"cell": {"a": 5.443, "b": 9.426, "c": 5.442, "beta": 109.5}, "sites": [["Sc", "2a", 0, 0, 0], ["Sc", "4g", 0, 0.3338, 0], ["Sc", "4h", 0, 0.1666, 0.5], ["Ti", "2d", 0, 0.5, 0.5], ["N", "4i", 0.2579, 0, 0.7439], ["N", "8j", 0.2431, 0.3382, 0.7441]], "relaxed_in": "r²SCAN", "starting_structure": "a calculated one from the Alexandria database"}, "ground_state": {"method": "r²SCAN", "program": "our DFT code", "energy_above_hull_meV_per_atom": 0, "magnetic_order": "none"}, "notes_on_the_results": {"notes": ["Within 1.5 eV of the Fermi level the density of states, per eV and atom and averaged over about 0.1 eV, is highest (0.48) at +0.95 eV. It stays above half of that from +0.38 to +1.28 eV. Unaveraged, it is under 0.002, as in a gap or a very light band, from about −1.38 to −1.18 eV."]}, "run_times": {"this_property": ["Our DFT code, r²SCAN single point with density of states (12 atoms, 448 k-points, 2,925-point k-mesh for the density of states): 32 s on 16 vCPUs (AMD EPYC)."]}}